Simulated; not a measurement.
{"formula": "Co3(AsO4)2", "space_group": "P2_1/c", "property": "dielectric response", "method": {"name": "r²SCAN+U (U = 2.3 eV on Co) finite displacements for the vibrations and the Born charges, by forces and Berry phases, and HSE06 perturbation theory for the electronic permittivity, at 0 K, in its magnetic order", "program": "dft", "known_error": "In our tests of this method on magnetic insulators in which HSE06 gave a value, most of them with a U, the electronic permittivity was typically 5% from the measured one (12 crystals, whose mean errors reached 10%), and the static one typically 7% (15, many measured at room temperature, whose mean errors reached 21%)."}, "notes": ["Perturbation theory here doesn't take r²SCAN with spin, so the electronic permittivity is HSE06's, on the same structure.", "The indices and the reflectance, at normal incidence, hold well below the gap and above the vibrations, and the polarisability is by Clausius and Mossotti's relation. A single permittivity is a mean over directions, and the single index and the reflectance follow from the mean electronic permittivity. The principal indices are listed lowest first, and the birefringence is their spread.", "Tensors have x along a and y in the plane of a and b, and a Born tensor is that of the atom at its site's listed position, with a row for each direction of the field. An element's sites are numbered in the structure's order.", "The listed frequencies are harmonic, at Γ and transverse, with each degenerate set given once. Stability away from Γ wasn't calculated.", "The remaining notes are on the crystal's structure and ground state.", "In our tests on oxides, the gap in r²SCAN with a U missed measured ones by 0.5 eV on average, and was about as often too wide as too narrow.", "r²SCAN+U can choose the wrong magnetic order, or give one to a crystal that really has none."], "values": {"static_permittivity": 9.41, "electronic_permittivity": 3.49, "ionic_permittivity": 5.91, "refractive_index": 1.87, "principal_refractive_indices": [1.857, 1.866, 1.884], "birefringence": 0.027, "reflectance_below_the_gap": 0.092, "electronic_polarisability_Å3_per_formula_unit": 16.7, "static_permittivity_tensor": [[9.3, 0, -0.95], [0, 7.74, 0], [-0.95, 0, 11.2]], "electronic_permittivity_tensor": [[3.54, 0, 0.03], [0, 3.45, 0], [0.03, 0, 3.5]], "born_charges_e": [{"site": "Co1", "mean": 2.47, "tensor": [[2.45, -0.16, 0.1], [-0.25, 2.52, -0.28], [0.19, -0.19, 2.45]]}, {"site": "Co2", "mean": 2.29, "tensor": [[2.33, -0.1, 0.1], [-0.64, 2.41, 0.01], [0.07, 0.11, 2.11]]}, {"site": "Co3", "mean": 2.34, "tensor": [[2.56, -0.04, 0], [0.05, 2.13, -0.35], [-0.01, -0.12, 2.34]]}, {"site": "As1", "mean": 3.8, "tensor": [[3.96, -0.11, -0.08], [0.07, 3.46, 0.04], [0.01, 0.16, 3.97]]}, {"site": "As2", "mean": 3.57, "tensor": [[3.65, 0.03, -0.19], [0.24, 3.17, 0.08], [-0.34, 0.1, 3.88]]}, {"site": "O1", "mean": -1.82, "tensor": [[-1.66, 0.49, -0.07], [0.48, -2.12, -0.4], [-0.14, -0.5, -1.67]]}, {"site": "O2", "mean": -1.85, "tensor": [[-2.22, -0.54, 0.15], [-0.54, -2.0, 0.25], [0.18, 0.28, -1.33]]}, {"site": "O3", "mean": -1.86, "tensor": [[-1.34, 0.25, 0.38], [0.16, -1.54, 0.12], [0.24, -0.03, -2.72]]}, {"site": "O4", "mean": -1.95, "tensor": [[-2.18, 0.03, 0.67], [-0.02, -1.44, 0.15], [0.64, 0.08, -2.22]]}, {"site": "O5", "mean": -1.73, "tensor": [[-1.31, 0.23, -0.44], [0.17, -1.72, 0.24], [-0.32, 0.24, -2.16]]}, {"site": "O6", "mean": -1.82, "tensor": [[-2.5, -0.34, -0.36], [-0.31, -1.14, 0.01], [-0.32, 0.06, -1.83]]}, {"site": "O7", "mean": -1.8, "tensor": [[-2.15, 0.52, -0.25], [0.57, -2.02, 0.01], [-0.19, 0.13, -1.24]]}, {"site": "O8", "mean": -1.63, "tensor": [[-1.59, -0.51, -0.01], [-0.55, -1.72, 0.17], [-0.01, 0.06, -1.58]]}], "infrared_active_frequencies_cm-1": [72, 73, 82, 97, 103, 105, 108, 111, 124, 128, 133, 156, 158, 167, 169, 177, 178, 188, 190, 194, 203, 210, 217, 224, 229, 231, 240, 248, 249, 254, 255, 272, 278, 295, 301, 301, 321, 338, 338, 345, 349, 370, 377, 396, 402, 412, 414, 421, 423, 443, 445, 456, 463, 476, 483, 501, 513, 527, 533, 717, 738, 760, 762, 770, 772, 791, 797, 802, 812, 817, 830, 839, 855, 877, 892], "permittivity_that_each_adds": [0.07, 0.2, 0.0, 0.23, 0.04, 0.38, 0.0, 0.2, 0.03, 0.04, 0.03, 0.0, 0.05, 0.63, 0.08, 0.06, 0.03, 0.04, 0.08, 0.01, 0.24, 0.07, 0.04, 0.01, 0.49, 0.15, 0.19, 0.01, 0.09, 0.05, 0.06, 0.04, 0.17, 0.07, 0.0, 0.03, 0.03, 0.13, 0.01, 0.03, 0.1, 0.01, 0.02, 0.01, 0.19, 0.17, 0.01, 0.01, 0.0, 0.02, 0.16, 0.07, 0.07, 0.05, 0.1, 0.0, 0.03, 0.05, 0.0, 0.21, 0.0, 0.04, 0.15, 0.04, 0.02, 0.0, 0.01, 0.09, 0.02, 0.01, 0.04, 0.0, 0.01, 0.06, 0.0], "other_optical_frequencies_cm-1": [75, 77, 87, 96, 104, 104, 107, 116, 124, 126, 127, 134, 143, 143, 147, 159, 170, 170, 173, 178, 178, 189, 194, 204, 205, 213, 220, 222, 232, 233, 241, 247, 253, 255, 271, 274, 301, 302, 312, 320, 323, 326, 333, 335, 372, 374, 396, 398, 410, 416, 427, 429, 440, 448, 459, 461, 483, 488, 495, 513, 523, 533, 729, 731, 759, 765, 783, 793, 793, 806, 809, 823, 825, 840, 842, 849, 885, 917], "highest_polar_longitudinal_frequency_cm-1": 919}, "structure": {"cell": {"a": 6.479, "b": 8.526, "c": 11.186, "beta": 90.78}, "sites": [["Co", "4e", 0.1091, 0.1687, 0.0554], ["Co", "4e", 0.2416, 0.6682, 0.6402], ["Co", "4e", 0.389, 0.0553, 0.6244], ["As", "4e", 0.1027, 0.0452, 0.3559], ["As", "4e", 0.3916, 0.5854, 0.3661], ["O", "4e", 0.0369, 0.2309, 0.3958], ["O", "4e", 0.076, 0.0961, 0.6172], ["O", "4e", 0.1374, 0.0398, 0.2064], ["O", "4e", 0.1989, 0.5699, 0.4698], ["O", "4e", 0.2953, 0.6417, 0.2322], ["O", "4e", 0.3253, 0.5024, 0.9289], ["O", "4e", 0.4279, 0.211, 0.0784], ["O", "4e", 0.4721, 0.095, 0.8264]], "relaxed_in": "r²SCAN+U (U = 2.3 eV on Co)", "starting_structure": "a calculated one from the Materials Project"}, "ground_state": {"method": "r²SCAN+U", "program": "dft", "energy_above_hull_meV_per_atom": 10, "magnetic_order": "antiferromagnetic"}, "notes_on_the_results": {"notes": ["Of the 5.91 that the ions add to the mean permittivity, 0.63 comes from the vibration at 167 cm⁻¹ (kinetic energy 60% Co and 32% O) and 0.49 from that at 229 cm⁻¹ (50% O and 42% Co). The lowest vibration that adds 0.1 or more is at 73 cm⁻¹ (74% Co, 13% As and 13% O), and adds 0.20. The polar vibrations' mean frequency, weighted by what each adds and taken over inverse squares, is 173 cm⁻¹. That leaves out those under 73 cm⁻¹, which together add only 0.07.", "The lowest optical vibration's kinetic energy is 69% Co, 17% As and 13% O, and the highest one's 84% O and 15% As.", "The structure's symmetry forbids piezoelectricity.", "A comparison in PBEsol, with a U of 3.32 eV on Co, on the crystal relaxed again, gave no result. One of its runs stopped before its end. That relaxation, and any run in PBEsol with phonons or Berry phases, count in this record's times, but not in its values.", "The remaining notes are on the crystal's structure and ground state.", "The crystal lies 10 meV per atom above another structure of this formula, one from the Materials Project in space group P2_1/c too but with its atoms arranged differently."]}, "run_times": {"this_property": ["r²SCAN+U finite-difference Γ-point phonons with their ground state (52 atoms, 30 k-points, spin-polarised): 3.8 h on 16 vCPUs (Intel Xeon).", "r²SCAN+U single point with Berry-phase polarisation, 79 runs (52 atoms, 60 k-points, spin-polarised): 2.1 to 10 min each on 16 vCPUs, summing to 6.5 h.", "HSE06 single point (52 atoms, 8 k-points, spin-polarised): 65 min on 16 vCPUs (Intel Xeon).", "HSE06 DFPT permittivity and Born charges with their ground state (52 atoms, 8 k-points, further k-points of its own for the field's response, spin-polarised): 45 min on 32 vCPUs (Intel Xeon).", "PBEsol+U single point, 3 runs (52 atoms, spin-polarised): from 39 s (18 k-points) to 2.8 min (72 k-points) on 16 vCPUs (Intel Xeon), summing to 4.2 min.", "PBEsol+U search for the lowest filling of the orbitals (52 atoms, 4 k-points, spin-polarised, light settings): 3.4 min on 16 vCPUs (Intel Xeon).", "PBEsol+U relaxation (52 atoms, 18 k-points, spin-polarised, 6 steps): 84 s on 16 vCPUs (Intel Xeon).", "PBEsol+U single point with band energies, 3 runs (52 atoms, 72 k-points, spin-polarised): from 70 s (bands at 23 k-points) to 5.7 min (bands at 69 k-points) on 16 vCPUs, summing to 8.8 min.", "PBEsol+U DFPT Γ-point phonons, permittivity and Born charges with their ground state, unfinished (52 atoms, 36 k-points, spin-polarised): 7.5 h on 32 vCPUs (Intel Xeon).", "Together these used 450 vCPU-hours."]}}